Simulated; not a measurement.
{"formula": "GaSiAsS", "space_group": "P3m1", "property": "piezoelectric response", "method": {"name": "r²SCAN+rVV10, from the Berry phases and stresses of strained cells, the Born charges and the vibrations at Γ, at 0 K, with the response to a field in r²SCAN", "program": "dft", "known_error": "In our tests of r²SCAN on three crystals like wurtzite, d₃₃ was 2 to 20% from the measured one, and a soft crystal's coefficients, or those whose electrons' and atoms' parts largely cancel, can be much further off."}, "notes": ["The coefficients are the independent ones of one domain, in Voigt's notation, with x along a and y in the plane of a and b. e is for a held strain, and d for a free crystal. Both change sign in the inverted crystal.", "The remaining notes are on the crystal's structure and ground state.", "The gap in r²SCAN+rVV10 is typically 20 to 30% too narrow, by our tests."], "caution": "Some of these results are doubtful; see the notes after them.", "values": {"largest_longitudinal_e_C_per_m2": 0.1, "largest_longitudinal_d_pC_per_N": 2.3, "largest_shear_d_pC_per_N": 2.7, "size_of_hydrostatic_d_pC_per_N": 1.4, "largest_longitudinal_g_mV_m_per_N": 43.5, "largest_thickness_coupling_k2_percent": 0.2, "largest_shear_thickness_coupling_k2_percent": 0.3, "largest_clamped_film_e31f_C_per_m2": 0.12, "largest_harvesting_figure_GPa": 0.18, "e_C_per_m2": {"e15": 0.01, "e22": 0.09, "e31": 0.05, "e33": -0.05}, "d_pC_per_N": {"d15": 0.4, "d22": 0.8, "d31": 0.5, "d33": -2.3}, "elastic_constants_GPa": {"C11": 137, "C12": 30.2, "C13": 12.1, "C33": 27.6, "C44": 8.8, "C14": -5.1}}, "structure": {"cell": {"a": 3.645, "c": 7.796}, "sites": [["Ga", "1a", 0, 0, 0], ["Si", "1a", 0, 0, 0.306], ["As", "1b", "1/3", "2/3", 0.4453], ["S", "1c", "2/3", "1/3", 0.8679]], "relaxed_in": "r²SCAN+rVV10", "starting_structure": "a calculated one from the Alexandria database"}, "ground_state": {"method": "r²SCAN+rVV10", "program": "dft", "energy_above_hull_meV_per_atom": 82, "magnetic_order": "none"}, "notes_on_the_results": {"notes": ["The longitudinal e is largest in size along (x, y, z) = (0.00, 0.97, 0.22), at +0.10 C/m². Of that, +0.33 comes from the electrons with the atoms held, and −0.23 from the atoms' shifts, to which the vibration at 285 cm⁻¹ (70% S and 29% Ga, by kinetic energy) gives −0.44.", "A plate's most nearly longitudinal thickness vibration has a coupling k² of up to 0.2%, with the plate's normal along c. Along it, the static permittivity with the cell held is 6.0, and the stiffness against stretching is 28 GPa. A shear thickness vibration's k² is up to 0.3%, with the normal along (x, y, z) = (0.00, 0.37, 0.93). Its motion is along (x, y, z) = (0.00, −0.59, 0.80), with an e of 0.06 C/m² in size and a stiffness at zero field of 19.2 GPa. The static permittivity along that normal is 6.7.", "In a film that its substrate holds in the plane, the transverse coefficient e₃₁,f, which is the charge on its faces for a stretch in the plane, is up to 0.12 C/m² in size, with the film's normal along (x, y, z) = (0.00, −0.80, 0.59). With that normal, e₃₁,f is +0.12 C/m² for a stretch along (x, y, z) = (1.00, 0.00, 0.00), against −0.03 for one across that. Of the +0.12, +0.17 comes from the electrons with the atoms held, and −0.05 from the atoms' shifts, to which the vibration at 319 cm⁻¹ (59% S and 34% Ga, by kinetic energy) gives −0.05. The harvesting figure e₃₁,f²/ε is up to 0.18 GPa, with the normal along (x, y, z) = (0.00, −0.67, 0.74), where e₃₁,f is 0.11 C/m² in size and the film's relative permittivity is 8.1.", "In size, the largest longitudinal d is 2.3 pC/N, along c. The largest voltage coefficient g of a plate with electrodes on its faces, which is d over the free crystal's permittivity, both along its normal, is 43.5 mV m/N, along c. The largest shear coefficient of any cut is 2.7 pC/N in size, with the field along (x, y, z) = (0.00, 0.61, 0.80), and the shear in a plane that contains the field. The hydrostatic coefficient, which is the polarisation that an equal pressure on all sides gives, is 1.4 pC/N in size. For a field along the polar axis, in whichever sense gives the larger result, the least of the three principal strain coefficients is −0.5 pC/N. That is no further from zero than its error of 0.8 pC/N, so its sign isn't settled.", "The electrons' and the atoms' parts largely cancel, so e and the figures that follow from it are rough."]}, "run_times": {"this_property": ["r²SCAN+rVV10 finite-difference Γ-point phonons with their ground state (4 atoms, 243 k-points): 23 s on 16 vCPUs (Intel Xeon).", "r²SCAN DFPT permittivity and Born charges with their ground state (4 atoms, 243 k-points, further k-points of its own for the field's response): 64 s on 4 vCPUs (Intel Xeon).", "r²SCAN+rVV10 single point with Berry-phase polarisation, 5 runs (4 atoms, 405 k-points): 12 to 34 s each on 4 vCPUs (Intel Xeon), summing to 1.8 min.", "Together these used 17 vCPU-minutes."]}}